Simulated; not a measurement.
{"formula": "Cd3ZnO4", "space_group": "P-43m", "property": "lattice thermal conductivity", "of": {"temperature_K": 300}, "method": {"name": "the phonons' Boltzmann equation with three-phonon, four-phonon and isotope scattering, and wave-like tunnelling between branches, on forces from r²SCAN", "program": "The DFT code, phono3py 4.13 and FourPhonon 1.3, with our own scripts for the force constants", "known_error": "In our test of r²SCAN near 300 K on 44 crystals that are bonded in three dimensions, it lay typically 13% above single crystals' measured values and 50% above polycrystals', and one in ten was off by a factor of 2."}, "notes": ["Cd and Zn are ordered here on sites with like surroundings, over which a real sample may mix them at random. The conductivity is the ordered model's. Scattering by disorder is left out, so the disordered alloy's may be several times lower, above all where it mixes unlike masses.", "The conductivity is a mean over directions, for the perfect lattice as it is at 0 K, whether or not that survives to this temperature.", "The force constants were fitted to the forces in 78 randomly displaced supercells, without the long-range forces of Born charges, for which the crystal's gap in r²SCAN is too narrow.", "The strongest bonds set the cubic forces' share, which says little of a loosely held atom.", "The carriers' medians are weighted by the heat that each mode carries, and that of the free path needn't be the product of the other two. These medians follow whichever modes still carry the heat, so more scattering can raise them.", "Branches are counted from the lowest at each wavevector.", "The phonons' mesh has 1,331 wavevectors, and a listed mode's share of the heat is that of all its equivalent wavevectors together. The modes nearest Γ also stand for the longer waves that the mesh misses, so their shares, and those of the lowest frequencies, depend on the mesh. The four-phonon rates are sampled at random, so the lifetime and share of a mode that is scattered mostly that way can be far off.", "Tunnelling between branches is in the conductivity, and is left out of the shares of the heat and of the medians.", "The grains' walls are taken to scatter every phonon.", "Wavevectors q are in the reciprocal axes of the conventional cell.", "The remaining notes are on the crystal's structure and ground state.", "The gap of an oxide of Zn, Cd, In or tetravalent Sn in r²SCAN is often half the real one."], "caution": "The crystal's structure or ground state is in some doubt; see the notes after the results.", "values": {"conductivity_W_per_m_K": 11, "isotopically_pure_conductivity_W_per_m_K": 11, "conductivity_in_100_nm_grains_W_per_m_K": 6.8, "frequency_below_which_heat_is_carried_in_100_nm_grains_cm-1": {"50%": 63, "90%": 132}, "percent_of_heat_by_the_lowest_three_branches_in_100_nm_grains": 57, "lattice_thermal_diffusivity_mm2_per_s": 4.6, "isochoric_heat_capacity_MJ_per_m3_K": 2.32, "heat_carriers": {"median_free_path_nm": 43, "median_speed_km_per_s": 2.1, "median_lifetime_ps": 20, "percent_of_heat_capacity_that_carries_half_the_heat": 2.2}, "frequency_below_which_heat_is_carried_cm-1": {"50%": 52, "90%": 107}, "percent_of_heat_by_frequency_cm-1": {"0 to 20": 7, "20 to 40": 24, "40 to 60": 31, "60 to 80": 15, "80 to 100": 11, "100 to 120": 4, "120 to 140": 2, "140 to 160": 1, "over 160": 5}, "percent_of_heat_by_branch": {"1": 19, "2": 29, "3": 22, "4": 4, "5": 4, "6": 5, "7 to 24": 18}, "modes_that_carry_the_most_heat": [{"branch": 3, "at": "q = (1/11, 1/11, 0)", "equivalent_wavevectors": 12, "frequency_cm-1": 42, "speed_km_per_s": 4.6, "lifetime_ps": 54, "percent_of_heat": 5.5}, {"branch": 2, "at": "q = (1/11, 1/11, 0)", "equivalent_wavevectors": 12, "frequency_cm-1": 21, "speed_km_per_s": 2.5, "lifetime_ps": 140, "percent_of_heat": 4.0}, {"branch": 3, "at": "q = (1/11, 0, 0)", "equivalent_wavevectors": 6, "frequency_cm-1": 28, "speed_km_per_s": 4.4, "lifetime_ps": 72, "percent_of_heat": 3.9}, {"branch": 1, "at": "q = (1/11, 0, 0)", "equivalent_wavevectors": 6, "frequency_cm-1": 14, "speed_km_per_s": 2.2, "lifetime_ps": 230, "percent_of_heat": 3.0}, {"branch": 2, "at": "q = (1/11, 0, 0)", "equivalent_wavevectors": 6, "frequency_cm-1": 14, "speed_km_per_s": 2.2, "lifetime_ps": 230, "percent_of_heat": 3.0}, {"branch": 3, "at": "q = (2/11, 1/11, 0)", "equivalent_wavevectors": 24, "frequency_cm-1": 63, "speed_km_per_s": 4.1, "lifetime_ps": 22, "percent_of_heat": 2.7}, {"branch": 2, "at": "q = (2/11, 1/11, 0)", "equivalent_wavevectors": 24, "frequency_cm-1": 32, "speed_km_per_s": 2.4, "lifetime_ps": 64, "percent_of_heat": 2.7}, {"branch": 3, "at": "q = (1/11, 1/11, 1/11)", "equivalent_wavevectors": 8, "frequency_cm-1": 53, "speed_km_per_s": 4.8, "lifetime_ps": 41, "percent_of_heat": 2.6}], "heat_capacity_weighted_anharmonic_linewidth_percent_of_frequency": 1.2, "cubic_forces_at_classical_thermal_displacements_percent_of_harmonic": 24, "four_phonon_percent_of_heat_carrying_phonons_scattering": 16, "tunnelling_percent_of_conductivity": 3}, "structure": {"cell": {"a": 4.935}, "sites": [["Cd", "3c", 0, 0.5, 0.5], ["Zn", "1a", 0, 0, 0], ["O", "4e", 0.2317, 0.2317, 0.2317]], "relaxed_in": "r²SCAN", "starting_structure": "a calculated one from the Alexandria database"}, "ground_state": {"method": "r²SCAN", "program": "dft", "energy_above_hull_meV_per_atom": 85, "magnetic_order": "none"}, "notes_on_the_results": {"notes": ["The conductivity would be 20% higher without four-phonon scattering, and 5% lower in the relaxation-time approximation.", "Our own correction for the longest sound waves, which phono3py's mesh samples poorly, gives 9% of the conductivity.", "Tunnelling isn't calculated again for the mean values without four-phonon scattering, with one isotope of each element and in grains, but is held at 0.30 W/(m K).", "By the fitted force constants, the lowest optical mode at Γ is 75 cm⁻¹, with 91% of its kinetic energy on Cd; and the lowest mode of the waves that double the cell, at R, is 42 cm⁻¹, with 89% of its kinetic energy on Cd and 11% on O.", "A separate calculation of its harmonic spectrum, by frozen waves, found no imaginary mode at its own wavevectors.", "The remaining notes are on the crystal's structure and ground state.", "Another structure of this formula, one from Alexandria in space group Pmn2_1, lies 22 meV per atom below the crystal."]}, "run_times": {"this_property": ["Drawing of randomly displaced supercells: 1 s on 4 vCPUs (AMD EPYC).", "r²SCAN single point, 82 runs: from 8 s (24 atoms, 60 k-points) to 58 s (40 atoms, 80 k-points) on 16 vCPUs (AMD EPYC), summing to 31 min.", "phono3py and FourPhonon, phonon Boltzmann transport with three-phonon scattering and randomly sampled four-phonon processes, after a fit of force constants to given forces (8 atoms, 1,331 three-phonon q-points): 55 s on 16 vCPUs (Intel Xeon).", "Together these used 8.6 vCPU-hours."]}}